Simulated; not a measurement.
{"material": "amorphous Ga₀.₈Nd₀.₂O₁.₅ on monolayer WSe₂", "family": "amorphous insulators on monolayer channels", "design": {"channel": "WSe2", "host": "Ga", "guest": "Nd", "share": 0.2, "nitrogen": 0}, "what": "one periodic stack of amorphous Ga₀.₈Nd₀.₂O₁.₅ and monolayer WSe₂, with two interfaces", "formula": "Ga43Nd11W12H8O85Se24", "method": "A stack is periodic, with one perfect trigonal prismatic sheet of 12 formula units between the two faces of a film of the insulator. The film was melted and quenched alone by the learned potential PET-MAD, with every mass set to 25 u, and four hydrogens on each face, which extra anions balance (two H₂O in an oxide). Restraints kept it within 21 Å, the anions apart, and each hydrogen on an anion near its face. That potential, with D3's dispersion, laid the sheet on the film and set the stack's height. Then r²SCAN+rVV10 relaxed its atoms for up to about eight steps at Γ, and r²SCAN at one other k-point lined up the sheet and the film's middle by the potentials at their atoms. The insulator's edges are medians over 6 cells of the glass alone, which PET-MAD quenched and r²SCAN relaxed. They are from PBE0 with 1/ε∞ of exact exchange, in one snapshot of PET-MAD's zero-point and 300 K vibrations. The sheet is cut from the 2H crystal, as r²SCAN+rVV10 relaxes that. Its edges are the free sheet's in HSE06, each moved as spin–orbit coupling moves r²SCAN's. The code is our DFT code, but for the crystal, the spin–orbit shifts and the glass's ε∞, which are VASP's.", "check_against_measurements": {"summary": "This method failed its check, against 20 barriers for holes by photoemission on MoS₂ and WS₂ of one or more layers. A change of insulator was 1.31 eV off (root mean square), where 0.5 was allowed and predicting no change gives 1.28. The values were 1.0 eV off, and the worst, one each of TiO₂ and ZnO, 2.5 eV. Three changes of channel on silica were 0.95 eV off, against 0.57. Six conduction edges by internal photoemission were from 0.4 eV too low to 1.4 eV too high. These figures are from before hydrogen was tethered to the anions in the melt. The channel's gap, which the barrier for electrons subtracts, is unchecked, as are the density, the permittivity and the bonds.", "properties": {}}, "known_limit": "Where our DFT code holds a lanthanide's 4f shell in the core, it uses pslibrary's PAW files with an added f projector. That projector was set by agreement with VASP, so a repeat in VASP isn't wholly independent.", "caveats": ["The barriers rest on the dipoles of the film's faces, which the potential and the assumed amount of hydrogen set, and the standard errors leave that out. The potential feels no long-range field, and nothing keeps a film unpolarised. So a stack's barriers are for the film's middle, between faces whose own can differ by 2 eV. An insulator that is grown on a sheet may meet it quite differently, and its screening of the sheet's gap isn't included.", "A stack has a gap if r²SCAN gives it over 0.3 eV at its one k-point. The others are averaged in, and the mean is unsound if they are the majority.", "The learned potential treated Nd as La. DFT has Nd with its 4f shell in the core, so the edges leave out any 4f levels.", "By our own rule, a cell is partly crystallised if its cations' strongest Bragg peak is over half a perfect crystal's. Glassy ones have 0.15 to 0.4 of it, and some lie between.", "The hybrid's gaps of these glasses can miss those of real films by about 2 eV either way. Silica's is 9.9 eV against a measured 8.9 (Afanas'ev and Stesmans, 2000).", "The quick quench leaves defects in some films, such as molecules of water, or silicon with under four anions."], "this_stack": {"electron_barrier_ev": 0.363, "hole_barrier_ev": 2.896, "r2scan_gap_at_one_k_point_ev": 2.182}, "mean_of_all_stacks": {"electron_barrier_ev": 0.267, "hole_barrier_ev": 2.991, "percent_with_a_gap": 100.0}, "partly_crystallised": false, "strongest_bragg_peak_of_the_cations": 0.258, "closest_pair_across_without_hydrogen": {"atoms": "Se–O", "angstrom": 2.71}, "hydrogens_on_no_anion": 0, "oxygens_with_two_or_more_hydrogens": 1, "quench_ps": 15.6, "structure_from_learned_potential": {"lattice_angstrom": [[11.424, 0.0, 0.0], [-5.712, 9.894, 0.0], [0.0, 0.0, 26.117]], "sites_fractional": [["W", 0.1652, 0.6619, 0.0614], ["Se", 0.8302, 0.3277, 0.9967], ["Se", 0.8318, 0.3297, 0.1227], ["W", 0.3308, 0.996, 0.0612], ["Se", 0.9976, 0.6626, 0.9987], ["Se", 0.9971, 0.6614, 0.1245], ["W", 0.1644, 0.162, 0.0613], ["Se", 0.8306, 0.8281, 0.9974], ["Se", 0.8304, 0.8289, 0.125], ["W", 0.3313, 0.4952, 0.061], ["Se", 0.9983, 0.1612, 0.9973], ["Se", 0.9966, 0.1624, 0.1243], ["W", 0.4961, 0.8264, 0.0613], ["Se", 0.1651, 0.4957, 0.997], ["Se", 0.1637, 0.4944, 0.1247], ["W", 0.4969, 0.3278, 0.061], ["Se", 0.1643, 0.9957, 0.9975], ["Se", 0.1645, 0.9957, 0.1252], ["W", 0.6639, 0.6612, 0.0612], ["Se", 0.3306, 0.3282, 0.9973], ["Se", 0.3308, 0.3283, 0.1249], ["W", 0.8307, 0.9947, 0.0607], ["Se", 0.4978, 0.6614, 0.9973], ["Se", 0.4972, 0.6611, 0.1251], ["W", 0.6629, 0.1613, 0.0606], ["Se", 0.3307, 0.8288, 0.9974], ["Se", 0.3308, 0.829, 0.1251], ["W", 0.8297, 0.4948, 0.0604], ["Se", 0.4968, 0.1614, 0.997], ["Se", 0.4984, 0.1621, 0.1248], ["W", 0.9978, 0.8301, 0.0615], ["Se", 0.6628, 0.4945, 0.9971], ["Se", 0.6642, 0.4944, 0.1246], ["W", 0.9982, 0.3289, 0.0601], ["Se", 0.6621, 0.9927, 0.9979], ["Se", 0.6635, 0.9944, 0.1239], ["Ga", 0.8726, 0.9085, 0.2931], ["O", 0.9063, 0.9959, 0.4641], ["Ga", 0.9939, 0.7217, 0.6397], ["O", 0.9373, 0.9399, 0.5682], ["O", 0.5059, 0.354, 0.6091], ["Ga", 0.9404, 0.0143, 0.3934], ["O", 0.5581, 0.8581, 0.7812], ["O", 0.9713, 0.6742, 0.708], ["Ga", 0.7902, 0.6216, 0.7227], ["Ga", 0.1327, 0.3303, 0.4125], ["Ga", 0.0727, 0.5672, 0.4458], ["Ga", 0.1684, 0.5019, 0.3271], ["Ga", 0.8119, 0.8642, 0.6701], ["O", 0.1937, 0.3978, 0.812], ["Nd", 0.794, 0.2961, 0.3856], ["O", 0.123, 0.4665, 0.6871], ["O", 0.5879, 0.3031, 0.2682], ["Nd", 0.3133, 0.0803, 0.7384], ["Ga", 0.9403, 0.4829, 0.5575], ["O", 0.6073, 0.4397, 0.4768], ["Ga", 0.5135, 0.5164, 0.5024], ["O", 0.8205, 0.7155, 0.6376], ["O", 0.0252, 0.2143, 0.6339], ["O", 0.7074, 0.1762, 0.2077], ["O", 0.4724, 0.9043, 0.4744], ["Ga", 0.5625, 0.0748, 0.5069], ["O", 0.8868, 0.3348, 0.6002], ["O", 0.1473, 0.977, 0.498], ["O", 0.5957, 0.9083, 0.268], ["O", 0.0621, 0.2138, 0.5291], ["O", 0.027, 0.0855, 0.8544], ["O", 0.2779, 0.4154, 0.594], ["O", 0.1507, 0.8927, 0.6441], ["O", 0.3163, 0.6238, 0.7562], ["O", 0.6761, 0.4742, 0.6813], ["Nd", 0.9818, 0.6513, 0.3237], ["O", 0.9894, 0.7945, 0.8832], ["O", 0.0532, 0.6962, 0.4085], ["Nd", 0.8392, 0.0884, 0.5755], ["O", 0.7798, 0.9296, 0.3516], ["Ga", 0.1932, 0.3951, 0.5242], ["Ga", 0.2261, 0.7069, 0.5565], ["Ga", 0.1461, 0.2201, 0.8119], ["Nd", 0.3705, 0.4497, 0.7552], ["O", 0.2718, 0.4757, 0.3766], ["O", 0.9701, 0.199, 0.3799], ["Ga", 0.1726, 0.0166, 0.3464], ["O", 0.3042, 0.232, 0.7929], ["O", 0.9716, 0.412, 0.8671], ["O", 0.5507, 0.1568, 0.3642], ["O", 0.8509, 0.714, 0.4886], ["O", 0.0485, 0.9281, 0.3988], ["O", 0.0853, 0.905, 0.7831], ["Ga", 0.7366, 0.0662, 0.2476], ["Ga", 0.8497, 0.0655, 0.8434], ["O", 0.8055, 0.149, 0.7949], ["Nd", 0.9926, 0.3855, 0.7742], ["O", 0.3127, 0.9872, 0.4172], ["O", 0.7528, 0.7626, 0.731], ["O", 0.1244, 0.3574, 0.2853], ["Ga", 0.4835, 0.0018, 0.4096], ["O", 0.4598, 0.0565, 0.667], ["O", 0.4187, 0.9899, 0.2701], ["Ga", 0.7495, 0.3092, 0.255], ["O", 0.8137, 0.1186, 0.9039], ["Ga", 0.7798, 0.5372, 0.4974], ["O", 0.3881, 0.6876, 0.5498], ["O", 0.5406, 0.6725, 0.338], ["O", 0.8892, 0.0525, 0.2519], ["O", 0.3867, 0.4361, 0.2564], ["O", 0.0548, 0.6129, 0.7995], ["Ga", 0.0789, 0.9914, 0.6109], ["O", 0.7378, 0.9686, 0.6596], ["Ga", 0.3286, 0.2943, 0.6174], ["O", 0.4582, 0.1579, 0.5107], ["O", 0.8828, 0.4871, 0.2454], ["Nd", 0.6202, 0.5161, 0.3062], ["Ga", 0.0857, 0.1004, 0.4869], ["Ga", 0.9846, 0.1965, 0.3045], ["O", 0.0348, 0.0519, 0.3214], ["Nd", 0.646, 0.2601, 0.6214], ["O", 0.1752, 0.7164, 0.4898], ["Ga", 0.3264, 0.9093, 0.6365], ["Ga", 0.425, 0.5957, 0.5995], ["Ga", 0.6592, 0.7756, 0.7885], ["O", 0.8145, 0.2166, 0.3002], ["O", 0.031, 0.4729, 0.3745], ["O", 0.7787, 0.2967, 0.7094], ["O", 0.3282, 0.1724, 0.3331], ["Ga", 0.2987, 0.0393, 0.538], ["O", 0.3217, 0.9052, 0.5658], ["Ga", 0.3148, 0.84, 0.3141], ["O", 0.6869, 0.871, 0.5289], ["O", 0.5347, 0.1924, 0.7595], ["Ga", 0.1008, 0.7589, 0.7607], ["O", 0.1226, 0.4963, 0.5629], ["O", 0.7738, 0.4686, 0.3471], ["Ga", 0.6644, 0.5356, 0.6126], ["O", 0.5658, 0.5962, 0.8068], ["O", 0.9998, 0.9852, 0.6744], ["Ga", 0.9809, 0.9078, 0.8347], ["O", 0.5159, 0.6508, 0.4578], ["O", 0.8029, 0.8824, 0.8309], ["Ga", 0.5958, 0.849, 0.3329], ["O", 0.0391, 0.6567, 0.5853], ["O", 0.2136, 0.6621, 0.2974], ["O", 0.1231, 0.4349, 0.4643], ["O", 0.7371, 0.5097, 0.7797], ["O", 0.3397, 0.3865, 0.4951], ["Ga", 0.0665, 0.3896, 0.6245], ["Ga", 0.6742, 0.3552, 0.7426], ["Ga", 0.0782, 0.1682, 0.6915], ["O", 0.2822, 0.7326, 0.6377], ["O", 0.1749, 0.8753, 0.3146], ["Ga", 0.288, 0.6271, 0.6879], ["O", 0.6452, 0.1035, 0.5673], ["Nd", 0.1056, 0.644, 0.8833], ["Ga", 0.1418, 0.856, 0.4439], ["O", 0.0338, 0.1879, 0.7541], ["O", 0.8323, 0.7369, 0.2888], ["O", 0.5746, 0.5981, 0.5682], ["O", 0.65, 0.1384, 0.4461], ["O", 0.4323, 0.6001, 0.6687], ["Ga", 0.465, 0.1554, 0.3046], ["O", 0.7651, 0.4842, 0.5695], ["Nd", 0.4156, 0.2478, 0.4272], ["Ga", 0.8282, 0.847, 0.5101], ["Ga", 0.519, 0.786, 0.4997], ["O", 0.9007, 0.4734, 0.4861], ["O", 0.502, 0.4423, 0.3813], ["O", 0.2687, 0.2457, 0.6851], ["O", 0.4529, 0.866, 0.3619], ["O", 0.1766, 0.1981, 0.4286], ["Nd", 0.6534, 0.0605, 0.7291], ["O", 0.3113, 0.7684, 0.8569], ["Ga", 0.4529, 0.5689, 0.3933], ["Ga", 0.3688, 0.7781, 0.7931], ["O", 0.288, 0.8521, 0.7483], ["O", 0.2419, 0.1247, 0.5861], ["H", 0.9286, 0.5011, 0.2131], ["H", 0.497, 0.9764, 0.2632], ["H", 0.293, 0.3906, 0.2696], ["H", 0.3825, 0.4835, 0.2266], ["H", 0.9343, 0.7866, 0.9125], ["H", 0.6289, 0.5596, 0.8053], ["H", 0.9412, 0.3323, 0.8883], ["H", 0.7424, 0.1383, 0.8973]]}, "structure_after_r2scan": {"lattice_angstrom": [[11.424, 0.0, 0.0], [-5.712, 9.894, 0.0], [0.0, 0.0, 26.117]], "sites_fractional": [["W", 0.1073, 0.6673, 0.0605], ["Se", 0.7722, 0.3317, 0.996], ["Se", 0.7729, 0.3366, 0.1233], ["W", 0.2732, 0.0002, 0.0611], ["Se", 0.9407, 0.6668, 0.9962], ["Se", 0.9395, 0.6664, 0.1238], ["W", 0.1063, 0.1674, 0.0614], ["Se", 0.7737, 0.835, 0.9964], ["Se", 0.7737, 0.8336, 0.1244], ["W", 0.2744, 0.5002, 0.0607], ["Se", 0.9408, 0.1668, 0.9969], ["Se", 0.9389, 0.1679, 0.1253], ["W", 0.4389, 0.8317, 0.0607], ["Se", 0.1074, 0.4998, 0.9966], ["Se", 0.1063, 0.4999, 0.1244], ["W", 0.44, 0.3331, 0.0609], ["Se", 0.1078, 0.0023, 0.997], ["Se", 0.106, 0.9998, 0.1251], ["W", 0.6069, 0.667, 0.0603], ["Se", 0.2729, 0.3325, 0.997], ["Se", 0.2741, 0.3341, 0.1251], ["W", 0.7736, 0.0009, 0.0608], ["Se", 0.44, 0.6664, 0.9963], ["Se", 0.4406, 0.6663, 0.1248], ["W", 0.6062, 0.1666, 0.0609], ["Se", 0.2737, 0.8345, 0.9965], ["Se", 0.273, 0.8328, 0.1249], ["W", 0.7729, 0.5004, 0.0593], ["Se", 0.4396, 0.1664, 0.997], ["Se", 0.4405, 0.1669, 0.1253], ["W", 0.9406, 0.8343, 0.0603], ["Se", 0.605, 0.4996, 0.9961], ["Se", 0.6076, 0.5006, 0.1242], ["W", 0.9392, 0.3331, 0.0604], ["Se", 0.6052, 0.9991, 0.9975], ["Se", 0.6048, 0.9985, 0.1244], ["Ga", 0.8922, 0.9064, 0.2946], ["O", 0.9206, 0.9951, 0.4648], ["Ga", 0.0088, 0.7255, 0.6378], ["O", 0.9487, 0.9444, 0.5694], ["O", 0.5236, 0.3519, 0.6077], ["Ga", 0.9541, 0.0124, 0.3943], ["O", 0.5719, 0.8636, 0.7793], ["O", 0.9852, 0.6783, 0.7061], ["Ga", 0.8032, 0.6221, 0.7208], ["Ga", 0.148, 0.3292, 0.4136], ["Ga", 0.0878, 0.5676, 0.446], ["Ga", 0.1804, 0.5001, 0.3284], ["Ga", 0.8257, 0.8674, 0.6668], ["O", 0.2006, 0.4002, 0.8118], ["Nd", 0.8091, 0.2963, 0.3842], ["O", 0.1388, 0.4663, 0.6885], ["O", 0.6148, 0.3102, 0.2702], ["Nd", 0.3318, 0.087, 0.7384], ["Ga", 0.9567, 0.4829, 0.5575], ["O", 0.6201, 0.4389, 0.4763], ["Ga", 0.5296, 0.5196, 0.5015], ["O", 0.8349, 0.7174, 0.6346], ["O", 0.0411, 0.2148, 0.6327], ["O", 0.7425, 0.1826, 0.2067], ["O", 0.4889, 0.909, 0.4748], ["Ga", 0.5837, 0.0817, 0.5061], ["O", 0.9029, 0.3347, 0.6007], ["O", 0.1612, 0.9758, 0.4988], ["O", 0.6117, 0.9088, 0.2681], ["O", 0.0729, 0.2138, 0.5287], ["O", 0.0293, 0.085, 0.8515], ["O", 0.2944, 0.4146, 0.5939], ["O", 0.1664, 0.8968, 0.643], ["O", 0.3322, 0.6305, 0.7558], ["O", 0.6923, 0.4737, 0.6796], ["Nd", 0.0005, 0.6502, 0.3256], ["O", 0.005, 0.7985, 0.8779], ["O", 0.0704, 0.6968, 0.4085], ["Nd", 0.855, 0.0941, 0.5759], ["O", 0.7944, 0.9244, 0.3524], ["Ga", 0.2075, 0.3945, 0.5244], ["Ga", 0.2426, 0.7101, 0.5569], ["Ga", 0.1555, 0.223, 0.8117], ["Nd", 0.3664, 0.4459, 0.7517], ["O", 0.2856, 0.4752, 0.3773], ["O", 0.985, 0.1983, 0.3812], ["Ga", 0.1901, 0.0148, 0.3483], ["O", 0.3134, 0.2357, 0.7909], ["O", 0.9798, 0.4198, 0.8638], ["O", 0.5649, 0.1657, 0.3669], ["O", 0.8595, 0.7124, 0.4904], ["O", 0.0632, 0.9272, 0.4], ["O", 0.1055, 0.9142, 0.7795], ["Ga", 0.7553, 0.0659, 0.2489], ["Ga", 0.8472, 0.0523, 0.8397], ["O", 0.8184, 0.153, 0.7935], ["Nd", 0.0032, 0.3845, 0.7745], ["O", 0.3269, 0.9896, 0.4155], ["O", 0.7608, 0.7602, 0.7259], ["O", 0.1382, 0.3576, 0.2856], ["Ga", 0.5001, 0.0056, 0.41], ["O", 0.4784, 0.065, 0.6665], ["O", 0.4386, 0.9945, 0.2723], ["Ga", 0.7728, 0.3103, 0.2553], ["O", 0.7671, 0.0456, 0.9004], ["Ga", 0.793, 0.5353, 0.4972], ["O", 0.4038, 0.6902, 0.5502], ["O", 0.5543, 0.6697, 0.3364], ["O", 0.906, 0.049, 0.2536], ["O", 0.4071, 0.3897, 0.271], ["O", 0.0693, 0.6176, 0.796], ["Ga", 0.0942, 0.9956, 0.6102], ["O", 0.7557, 0.9781, 0.6594], ["Ga", 0.3472, 0.2944, 0.6165], ["O", 0.4715, 0.1566, 0.5064], ["O", 0.9167, 0.4851, 0.2507], ["Nd", 0.6468, 0.5217, 0.3097], ["Ga", 0.0992, 0.0992, 0.4877], ["Ga", 0.0031, 0.195, 0.3056], ["O", 0.0522, 0.0521, 0.3233], ["Nd", 0.6693, 0.2671, 0.6231], ["O", 0.1915, 0.7182, 0.4899], ["Ga", 0.3437, 0.9154, 0.6367], ["Ga", 0.4391, 0.5954, 0.5993], ["Ga", 0.6638, 0.77, 0.7824], ["O", 0.8266, 0.2113, 0.3027], ["O", 0.0424, 0.4718, 0.3747], ["O", 0.7877, 0.2955, 0.707], ["O", 0.3414, 0.1735, 0.3304], ["Ga", 0.3157, 0.0407, 0.5371], ["O", 0.3394, 0.9085, 0.566], ["Ga", 0.3297, 0.8405, 0.315], ["O", 0.7019, 0.8769, 0.5302], ["O", 0.55, 0.19, 0.7606], ["Ga", 0.1173, 0.7651, 0.7575], ["O", 0.1393, 0.4974, 0.5637], ["O", 0.792, 0.4736, 0.3504], ["Ga", 0.6798, 0.5353, 0.6111], ["O", 0.5659, 0.5881, 0.7978], ["O", 0.0134, 0.986, 0.6738], ["Ga", 0.994, 0.9118, 0.8294], ["O", 0.5316, 0.6545, 0.4572], ["O", 0.8141, 0.8755, 0.8224], ["Ga", 0.6113, 0.8477, 0.3329], ["O", 0.0548, 0.6577, 0.5846], ["O", 0.2256, 0.6616, 0.2994], ["O", 0.1379, 0.4355, 0.4647], ["O", 0.7489, 0.5112, 0.7782], ["O", 0.3553, 0.3894, 0.4947], ["Ga", 0.0825, 0.3905, 0.6252], ["Ga", 0.6858, 0.3547, 0.7424], ["Ga", 0.0922, 0.1682, 0.6906], ["O", 0.2965, 0.7374, 0.6382], ["O", 0.1885, 0.8734, 0.315], ["Ga", 0.3013, 0.6312, 0.6878], ["O", 0.6646, 0.1133, 0.5671], ["Nd", 0.1109, 0.6508, 0.8793], ["Ga", 0.1577, 0.8563, 0.4443], ["O", 0.0516, 0.1997, 0.7519], ["O", 0.8541, 0.7349, 0.2912], ["O", 0.5889, 0.5983, 0.5679], ["O", 0.6732, 0.1404, 0.4453], ["O", 0.442, 0.5984, 0.6688], ["Ga", 0.4857, 0.161, 0.3051], ["O", 0.7802, 0.481, 0.5692], ["Nd", 0.4277, 0.2494, 0.4277], ["Ga", 0.8409, 0.8483, 0.5116], ["Ga", 0.5343, 0.7896, 0.5001], ["O", 0.9171, 0.4752, 0.4862], ["O", 0.5172, 0.4409, 0.3812], ["O", 0.2847, 0.2437, 0.6844], ["O", 0.4714, 0.87, 0.362], ["O", 0.1947, 0.1988, 0.43], ["Nd", 0.6643, 0.062, 0.7282], ["O", 0.3206, 0.775, 0.8558], ["Ga", 0.4683, 0.568, 0.3927], ["Ga", 0.3819, 0.7842, 0.7926], ["O", 0.3053, 0.861, 0.7464], ["O", 0.257, 0.1267, 0.5844], ["H", 0.984, 0.4905, 0.2268], ["H", 0.5155, 0.9787, 0.2652], ["H", 0.3766, 0.3072, 0.2921], ["H", 0.3287, 0.4039, 0.2717], ["H", 0.9453, 0.7843, 0.9065], ["H", 0.6292, 0.5515, 0.7987], ["H", 0.9348, 0.3423, 0.8858], ["H", 0.6828, 0.0427, 0.8934]]}, "definitions": "The barrier for holes is the channel's valence edge less the insulator's, and that for electrons is the insulator's conduction edge less the channel's. By our own rule, the glass's valence edge passes over one filled level for every 20 anions, which in oxides usually puts it 0.2 to 0.7 eV under the highest, and with nitrogen can put it further. Its conduction edge passes over up to as many empty levels that are spread over fewer than ten atoms.", "run_times": ["r²SCAN and HSE06 on the channel in our DFT code, 2 runs (3 to 12 atoms): 24 to 45 s each on 16 vCPUs (AMD EPYC, Intel Xeon).", "melt, quench and vibrations of the glass with PET-MAD, 6 runs (115 atoms): 2,088 to 3,039 s each on 4 vCPUs (AMD EPYC).", "r²SCAN relaxation of the glass in our DFT code, 6 runs (115 atoms): 258 to 354 s each on 16 vCPUs (AMD EPYC, Intel Xeon).", "levels of the glass in our DFT code, once with HSE06 and twice with dielectric-dependent PBE0, 6 runs (115 atoms): 352 to 759 s each on 16 vCPUs (AMD EPYC, Intel Xeon).", "melt and quench of the film with PET-MAD, 16 runs (147 atoms): 2,520 to 6,154 s each on 4 vCPUs (AMD EPYC).", "relaxation of the sheet on the film with PET-MAD and D3, 16 runs (183 atoms): 361 to 1,221 s each on 4 vCPUs (AMD EPYC, Intel Xeon).", "r²SCAN+rVV10 relaxation of the stack in our DFT code, 16 runs (183 atoms): 110 to 322 s each on 16 vCPUs (AMD EPYC, Intel Xeon)."]}